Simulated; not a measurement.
{"formula": "Cs7Ni4F15", "space_group": "P2_1/c", "property": "orbital make-up of the electronic states", "method": {"name": "r²SCAN+U (U = 2.4 eV on Ni), with Löwdin's projections of the states", "program": "our DFT code", "known_error": "In our tests on eleven compounds of Cr to Ni, VASP's U, which acts on other orbitals than our DFT code's, gave the d states 1 to 9 points more of the valence edge, in one made the lowest empty state another band's, and moved the d states' centre up by up to 0.4 eV and the anion's p down by up to 0.6 in the five where those were compared, while another choice of orbitals often changes a share by 10 to 60% of itself."}, "notes": ["Our DFT code projects the states on free atoms' orbitals, made orthogonal by Löwdin's method, and our own script averages over energy, so counts and shares are approximate.", "A shell's centre is the mean energy of the middle 80% of its filled states, over all its element's atoms, and its marks are the means around their 10% and 90% points. Its count includes its share of the bonds, so a formally empty shell has one too.", "What a shell has below the lowest energy that is counted, as in the 2s bands of N, O and F, is left out, so its count can be short.", "Energies are from the valence-band top, and states are counted down to −12 eV, or −17 for Cs 5p. A shell may have gaps between its marks, so its centre is a mean and needn't be a level. Weight in a distant band can pull a mark far out, and the centre too.", "The U lowers the filled states of the shell that it acts on and raises the empty ones, so these figures depend on its size.", "The shares of the highest filled and the lowest empty state are means over any states that are degenerate with them. Those within 0.3 eV can differ, since a flatter band nearby can outweigh that state.", "The rest of the states lies in shells that aren't named, such as most elements' outer s, or in no orbital, as between the atoms. Most metals' empty p shells aren't projected on, so their neighbours' counts and shares take in part of that weight.", "The empty d shell of Cs isn't projected on, so the other atoms' shares take in part of that weight.", "These states are calculated without spin–orbit coupling, which would split Cs 5p.", "The remaining notes are on the crystal's structure and ground state.", "In our tests on five chlorides and bromides, the gap in r²SCAN with a U was up to 1.5 eV too narrow. We have tested no fluoride, whose gap may be several eV too narrow.", "r²SCAN+U can choose the wrong magnetic order, or give one to a crystal that really has none."], "structure": {"cell": {"a": 7.873, "b": 10.876, "c": 11.466, "beta": 92.79}, "sites": [["Cs", "2a", 0, 0, 0], ["Cs", "4e", 0.1625, 0.1542, 0.3036], ["Cs", "4e", 0.3305, 0.0045, 0.6678], ["Cs", "4e", 0.4973, 0.1805, 0.0275], ["Ni", "4e", 0.0768, 0.6623, 0.9296], ["Ni", "4e", 0.2575, 0.6729, 0.7299], ["F", "2c", 0, 0, 0.5], ["F", "4e", 0.0216, 0.6021, 0.7614], ["F", "4e", 0.1478, 0.2357, 0.5554], ["F", "4e", 0.1676, 0.7353, 0.0834], ["F", "4e", 0.1698, 0.691, 0.337], ["F", "4e", 0.3099, 0.5928, 0.8941], ["F", "4e", 0.3308, 0.5272, 0.6439], ["F", "4e", 0.4843, 0.7485, 0.7229]], "relaxed_in": "r²SCAN+U (U = 2.4 eV on Ni)", "starting_structure": "a calculated one from the Materials Project"}, "values": {"filled_shells": {"Cs 5p": {"electrons_per_atom": 5.9, "centre_eV": -5.77, "lower_mark_eV": -6.3, "upper_mark_eV": -4.3}, "Ni 3d": {"electrons_per_atom": 8.2, "centre_eV": -1.59, "lower_mark_eV": -4.4, "upper_mark_eV": -0.1}, "F 2p": {"electrons_per_atom": 5.8, "centre_eV": -2.21, "lower_mark_eV": -4.3, "upper_mark_eV": -0.7}}, "shares_within_0.3_eV_of_the_valence_band_top_percent": {"Ni 3d": 61, "F 2p": 37, "the rest": 2}, "shares_within_0.3_eV_of_the_conduction_band_bottom_percent": {"Ni 3d": 88, "F 2p": 8, "the rest": 4}, "shares_of_the_highest_filled_state_percent": {"Ni 3d": 68, "F 2p": 30, "the rest": 1}, "shares_of_the_lowest_empty_state_percent": {"Ni 3d": 88, "F 2p": 7, "the rest": 4}}, "ground_state": {"method": "r²SCAN+U", "program": "our DFT code", "energy_above_hull_meV_per_atom": 0, "magnetic_order": "antiferromagnetic"}, "notes_on_the_results": {"notes": ["The highest energy at which Cs 5p holds most of the states is −5.18 eV, and the next band begins 0.35 eV above that."]}, "run_times": {"this_property": ["Our DFT code, r²SCAN+U single point with density of states (52 atoms, 36 k-points, 175-point k-mesh for the density of states, spin-polarised): 20 min on 16 vCPUs (AMD EPYC)."]}}